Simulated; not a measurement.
{"formula": "Ti3SnO8", "space_group": "Immm", "property": "vacancy", "of": {"defect": "O vacancy", "site": ["O", "4j", 0.5, 0, 0.3105], "charge": 0}, "method": {"name": "r²SCAN supercell, relaxed in a fixed cell", "program": "dft", "known_error": "In 25 pure metals the vacancy's energy was 0.3 eV from the measured one on average and up to 1.1 eV off, and O's in twelve oxides 0.8 eV and up to 1.9; no alloy or metallic compound was checked, and of magnetic compounds only two oxides, whose O vacancies were 0.3 and 0.9 eV too high."}, "notes": ["It is in a supercell of 96 atoms that repeats every 11.1 Å.", "In the compound the chemical potential of O is at most its element's, and wherever it is lower, the vacancy costs less by as much.", "Only the neutral defect was calculated, though in a crystal with a gap a charged one may cost less.", "An element's sites are numbered in the order in which the structure lists them.", "The values leave out spin–orbit coupling.", "The remaining notes are on the crystal's structure and ground state.", "Another structure of this formula, one from Alexandria in space group P2, lies 14 meV per atom below the crystal.", "The gap in r²SCAN is typically 20 to 30% too narrow, by our tests."], "structure": {"cell": {"a": 6.032, "b": 6.565, "c": 6.568}, "sites": [["Ti", "2a", 0, 0, 0], ["Ti", "4f", 0.2513, 0.5, 0], ["Sn", "2b", 0, 0.5, 0.5], ["O", "4i", 0, 0, 0.3072], ["O", "4j", 0.5, 0, 0.3105], ["O", "8n", 0.2384, 0.1997, 0]], "relaxed_in": "r²SCAN", "starting_structure": "an ordered model of a disordered alloy, made by putting other elements into a structure from the Materials Project or the Crystallography Open Database and relaxing it with the learned potential PET-OMat"}, "values": {"formation_energy_with_its_atom_put_in_its_element_eV": 3.94, "the_same_with_no_atom_moved_eV": 5.48, "element_as": "O₂ molecules", "change_of_net_moment_muB": 0.0}, "ground_state": {"method": "r²SCAN", "program": "dft", "energy_above_hull_meV_per_atom": 37, "magnetic_order": "none"}, "notes_on_the_results": {"notes": ["Of the sites that DFT relaxed, the cheapest is O2.", "Relaxing moves the nearest atoms: 2 Ti by 0.26 Å outwards on average; 1 Sn by 0.78 Å inwards. The distances that shorten by 0.4 Å or more, to under 3.6 Å, are 2 Sn–Ti from 3.62 to 3.19 Å and 4 O–Sn from 4.09 to 3.48 Å.", "The crystal's gap in r²SCAN is 2.21 eV, and the vacancy leaves 2.0 electrons in it, about 0.4 eV above the valence band.", "A learned potential (PET-OMat) gave DFT its first guesses. It also pushed the atoms around this vacancy to look for other minima, and the lowest that it reached in that way led DFT to the same energy as another starting structure. From the undistorted crystal, DFT reached the same energy. Also relaxed: O3, 0.35 eV higher (its largest move is Sn's 0.54 Å and its highest filled level lies about 0.7 eV above the valence band); O1, 0.74 eV higher (its largest move is O's 0.37 Å and its highest filled level lies about 2.3 eV above the valence band)."]}, "run_times": {"this_property": ["The learned potential PET-OMat, relaxations of a supercell with a vacancy (95 atoms, 3 defect positions): 2.2 min on 16 vCPUs (AMD EPYC).", "r²SCAN relaxation in a fixed cell, 10 runs (8 k-points): from 30 s (96 atoms, 6 steps) to 1.8 min (95 atoms, 16 steps) on 16 vCPUs (AMD EPYC), summing to 11 min.", "r²SCAN single point, 17 runs: from 22 s (95 atoms, 8 k-points) to 58 s (95 atoms, 8 k-points, spin-polarised) on 16 vCPUs (AMD EPYC), summing to 12 min.", "r²SCAN single point, 2 runs (12 atoms): 7 s (64 k-points) and 8 s (128 k-points) on 4 vCPUs (AMD EPYC).", "r²SCAN single point, 2 runs (95 atoms, 8 k-points, spin-polarised): 4 s each on one H100 GPU.", "Together these used 6.7 vCPU-hours and 8 s of an H100.", "Its runs, timed or not, include those on the perfect crystal, but not any shared ones behind its element's energy."]}}